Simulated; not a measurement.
{"formula": "Ti0.75Hf0.25P2", "space_group": "Pnma", "property": "random alloy", "of": {"alloy": "Ti1-xHfxP2", "x": 0.25}, "method": {"name": "r²SCAN on a special quasirandom cell of 60 atoms, at 0 K and without the entropy of mixing", "program": "The DFT code, and icet 4.0 for the arrangement", "known_error": "We have no test on such alloys, and in our tests on eight alloys of two metals, the mixing energy missed the measured or fitted one by 17 meV per atom on average, and by 48 in Cu–Au."}, "notes": ["Neither end member was found to have moments, and the cell was calculated without spin.", "The distances are means over each shared site's 9 nearest atoms.", "The formation energy is relative to ω-Ti (lower in r²SCAN than its usual form), hcp Hf and black P (measured enthalpies usually start from red P or else from white P, which lies higher)."], "structure": {"cell": {"a": 6.248, "b": 3.392, "c": 8.38}, "sites": [[{"Ti": 0.75, "Hf": 0.25}, "4c", 0.2296, 0.25, 0.1651], ["P", "4c", 0.0899, 0.25, 0.8605], ["P", "4c", 0.118, 0.25, 0.4601]], "relaxed_in": "r²SCAN", "starting_structure": "one between the relaxed TiP2 and HfP2, both begun in the structure of TiP2, which is a calculated one from the Materials Project"}, "values": {"mixing_energy_meV_per_atom": 16.8, "interaction_parameter_eV_per_shared_site": 0.268, "formation_energy_eV_per_atom": -0.899, "density_g_per_cm3": 5.33, "volume_Å3_per_atom": 14.8, "volume_above_vegards_law_percent": 0.4, "mean_nearest_neighbour_distances_Å": {"Ti–P": 2.61, "Hf–P": 2.67}}, "ground_state": {"method": "r²SCAN", "program": "dft", "energy_above_hull_meV_per_atom": 17}, "notes_on_the_results": {"notes": ["The mixing energy takes the end members on the cell's own k-points, and would be 16.8 meV per atom with them on their usual meshes. In our tests on small cells of metals, the k-points left errors of up to 4 meV per atom in the mixing energy.", "The structure is the supercell's average, in TiP2's symmetry, and the atoms lie up to 0.09 Å from its sites. A learned potential took the relaxation's first steps, and DFT finished it."]}, "run_times": {"this_property": ["r²SCAN single point, 5 runs (12 atoms): from 9 s (60 k-points, spin-polarised) to 18 s (528 k-points) on 4 vCPUs, summing to 65 s.", "r²SCAN relaxation (12 atoms, 240 k-points, 6 steps): 23 s on 4 vCPUs (Intel Xeon Platinum 8375C).", "r²SCAN single point with band energies, 2 runs (12 atoms, 270 k-points): 10 s (bands at 20 k-points) and 25 s (bands at 246 k-points) on 4 vCPUs (Intel Xeon 6975P-C).", "r²SCAN single point with band energies (12 atoms, 270 k-points, bands at 723 k-points): 3 s on one H100 GPU.", "The learned potential PET-MAD, first guess at the structure, which DFT may not use (12 atoms): 12 s on 4 vCPUs (Intel Xeon).", "r²SCAN single point, 5 runs (12 atoms): from 11 s (168 k-points, light settings) to 25 s (420 k-points) on 4 vCPUs (AMD EPYC), summing to 81 s.", "r²SCAN single point, 3 runs: from 24 s (12 atoms, 600 k-points) to 2.6 min (60 atoms, 120 k-points) on 16 vCPUs (AMD EPYC), summing to 3.6 min.", "r²SCAN relaxation, 2 runs (6 steps): 13 s (12 atoms, 192 k-points) and 2.6 min (60 atoms, 48 k-points) on 16 vCPUs (AMD EPYC).", "r²SCAN single point with band energies, 2 runs (12 atoms, 240 k-points): 7 s (bands at 212 k-points) and 22 s (bands at 643 k-points) on 16 vCPUs (AMD EPYC).", "r²SCAN single point with band energies, 2 runs (12 atoms, 240 k-points): 23 s (bands at 37 k-points) and 28 s (bands at 27 k-points) on 4 vCPUs (AMD EPYC).", "The learned potential PET-MAD, relaxations of the shaken end members, with the choice of their supercell, 2 runs: 29 s (60 atoms) and 56 s (120 atoms) on 4 vCPUs (AMD EPYC).", "HSE06 single point with band energies, 2 runs (12 atoms, bands at 9 k-points): 24 s (108 k-points) and 57 s (72 k-points) on 16 vCPUs (AMD EPYC).", "icet and the learned potential PET-MAD, search for a special quasirandom structure, and its relaxation to start DFT from (60 atoms): 32 s on 4 vCPUs (AMD EPYC).", "Together these used 2.6 vCPU-hours and 3 s of an H100.", "Its runs, timed or not, include those on its pure end members."]}}